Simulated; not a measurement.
{"formula": "Cs2PaNpSe4", "space_group": "P2/m", "property": "Mössbauer parameters", "of": {"nucleus": "237Np"}, "method": {"name": "r²SCAN+rVV10", "program": "dft", "known_error": "In our tests its isomer shifts missed 6 measured ones by 6 mm/s on average, of a range of 92."}, "notes": ["The parameters are for atoms at rest. They are calculated with harder PAW data than usual. Velocities are for the γ ray of 59.54 keV. The coupling is eQVzz, for the ground level's tabulated quadrupole moment Q of +3886 mb (Stone, IAEA, INDC(NDS)-0833, 2021).", "The isomer shift is against NpAl₂, from the density at the nucleus by a straight line that is fitted to the measured shifts of 6 sites. So few sites, of which only one is in a metal, make the known error itself unsure. The one of Np(VI) was missed by 16 mm/s when it was left out of the fit. We haven't compared this nucleus's calculated couplings with measured ones.", "Spin–orbit coupling is left out, which can move the gradients at and beside Pa and Np. In our tests it moved some heavy elements' by next to nothing, and Bi's in Bi₂Se₃ by over half.", "The gradients are those of the magnetic state, whose order, uneven filling of the orbitals or slight distortion can give a site a gradient or an asymmetry that the structure's symmetry forbids.", "The remaining notes are on the crystal's structure and ground state.", "Few compounds of Pa have been made, so a missing competing phase is likelier than usual.", "A partly filled 5f shell has several states in r²SCAN, and a calculation can end in one that is up to 0.1 eV per atom above the lowest, with another gap and another ranking of the magnetic orders.", "The ground state's moments on protactinium and neptunium are the spins alone, without the orbital moments that spin–orbit coupling brings. The real moments on protactinium and neptunium, and their order, may be quite different, or they may vanish.", "r²SCAN puts the filled 5f levels of protactinium and neptunium too high and the empty ones too low, which can close a gap.", "r²SCAN+rVV10 can give a metal moments that are too large, or that the real one lacks, and can choose the wrong order."], "caution": "The crystal's structure or ground state is in some doubt; see the notes after the results.", "values": {"sites": {"Np": {"isomer_shift_mm_per_s": 25, "quadrupole_coupling_mm_per_s": null}}}, "structure": {"cell": {"a": 7.409, "b": 4.227, "c": 8.755, "beta": 105.91}, "sites": [["Cs", "1a", 0, 0, 0], ["Cs", "1e", 0.5, 0.5, 0], ["Pa", "1f", 0, 0.5, 0.5], ["Np", "1g", 0.5, 0, 0.5], ["Se", "2m", 0.2282, 0, 0.6927], ["Se", "2n", 0.2631, 0.5, 0.3072]], "relaxed_in": "r²SCAN+rVV10", "starting_structure": "a calculated one from the Alexandria database"}, "ground_state": {"method": "r²SCAN+rVV10", "program": "dft", "energy_above_hull_meV_per_atom": 9, "magnetic_order": "antiferromagnetic", "kind_of_order_is_decided_in_this_method": false}, "notes_on_the_results": {"notes": ["At Np the calculation gives a quadrupole coupling eQVzz of +14.14 mm/s, from Vzz = +7.23 at 48° to its shortest bond (to Se) and η = 0.55 (a coarser mesh of k-points changes it by 2.25 mm/s), with Vzz in 10²¹ V/m².", "No quadrupole coupling is given as a value, since the f shell may be partly filled, and this calculation can't be relied on for which of its orbitals are filled.", "No hyperfine field is given, since at Np it usually comes mostly from the 5f electrons' orbital moment, which needs spin–orbit coupling.", "The remaining notes are on the crystal's structure and ground state.", "The magnetic order is undecided, since the lowest states are too close to rank with confidence.", "Spin–orbit coupling takes the ground state's density of states at the Fermi level from 0.34 to 0.45 per eV per atom."]}, "run_times": {"this_property": ["r²SCAN+rVV10 single point with electric field gradients, with its SCF unconverged (16 atoms, 378 k-points, spin-polarised, 800 eV cutoff): 32 min on 32 vCPUs (Intel Xeon).", "r²SCAN+rVV10 single point with electric field gradients (16 atoms, 378 k-points, spin-polarised, 800 eV cutoff): 47 min on 32 vCPUs (Intel Xeon).", "r²SCAN+rVV10 single point with electric field gradients (16 atoms, 168 k-points, spin-polarised, 800 eV cutoff): 32 min on 16 vCPUs (Intel Xeon).", "Together these used 50 vCPU-hours."]}}